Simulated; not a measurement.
{"formula": "Pd8InSn2", "space_group": "C2/m", "property": "relaxed structure and formation energy", "method": {"name": "r²SCAN", "program": "dft", "known_error": "On alloys and other crystals with few anions or none in our tests, it missed measured formation enthalpies by 0.05 eV per atom and volumes by 1.5% on average. Its competing phases and elements may have used any of our builds. Put on one zero, their energies agreed within 0.13 meV per atom in nine of ten, but about one magnetic run in fifty ended in another state."}, "notes": ["A learned potential took the relaxation's first steps, and DFT finished it. No distortion of lower symmetry was looked for, except any that an order of spins or orbitals brings, so the crystal may be unstable against one.", "The values with spin–orbit coupling rest on a further run, with no atom moved. All the others leave it out.", "The hull is built from a list of measured and predicted phases of these elements, in the same method. Most of those were relaxed by a learned potential and then loosely by DFT, which in a few left the potential's cell as it was.", "In our tests the cohesive energies of 22 transition metals missed by 0.4 eV per atom on average, and a compound carries its elements' errors in proportion.", "The states at the Fermi level are averaged over about 0.1 eV.", "A label such as Pd1 counts that element's sites, in the structure's order.", "The formation energy is relative to fcc Pd (ferromagnetic in r²SCAN, unlike the real metal; the moments lower that metal by about 10 meV per Pd atom), tetragonal In and grey Sn.", "r²SCAN puts grey tin, the reference for Sn, about 0.1 eV per atom too far below white tin, the metal (against the real difference in Mehl et al., arXiv:2010.07168). So a metal's formation energy can be about 0.1 eV too high for each Sn atom, as our fit to measured intermetallics also finds, with a wide scatter. That changes its energy above the hull only where elemental Sn is a competing phase."], "structure": {"cell": {"a": 14.47, "b": 4.11, "c": 6.396, "beta": 108.43}, "sites": [["Pd", "4i", 0.0925, 0, 0.4608], ["Pd", "4i", 0.1746, 0, 0.9227], ["Pd", "4i", 0.3461, 0, 0.7799], ["Pd", "4i", 0.4648, 0, 0.2642], ["In", "2a", 0, 0, 0], ["Sn", "4i", 0.2911, 0, 0.3336]], "relaxed_in": "r²SCAN", "before_relaxation": {"source": "a calculated one from the Alexandria database", "space_group": "C2/m", "cell": {"a": 14.566, "b": 4.156, "c": 6.464, "beta": 108.55}, "sites": [["Pd", "4i", 0.0928, 0, 0.4601], ["Pd", "4i", 0.1747, 0, 0.922], ["Pd", "4i", 0.3466, 0, 0.7819], ["Pd", "4i", 0.4644, 0, 0.2658], ["In", "2a", 0, 0, 0], ["Sn", "4i", 0.2903, 0, 0.3346]]}}, "values": {"formation_energy_eV_per_atom": -0.464, "energy_above_hull_meV_per_atom": 54, "cohesive_energy_eV_per_atom": 4.26, "band_gap_eV": 0.0, "states_at_fermi_level_per_eV_per_atom": 0.43, "unenhanced_sommerfeld_coefficient_mJ_per_K2_per_mol_of_atoms": 1.02, "density_g_per_cm3": 11.08, "volume_Å3_per_atom": 16.4, "magnetic_order": "none", "formation_energy_with_spin_orbit_eV_per_atom": -0.459, "band_gap_with_spin_orbit_eV": 0.0, "states_at_fermi_level_with_spin_orbit_per_eV_per_atom": 0.43, "dimensions_of_bonding": 3, "is_polar": false, "nearest_neighbours_Å": {"Pd–Sn": 2.64, "Pd–In": 2.72}, "neighbours": {"Pd1": "3 Sn (2 at 2.72 and 1 at 3.23 Å), 8 Pd at 2.78 to 2.99 Å and 1 In at 2.83 Å", "Pd2": "3 Sn (1 at 2.64 and 2 at 2.77 Å), 1 In at 2.72 Å and 8 Pd at 2.81 to 2.93 Å [cuboctahedron]", "Pd3": "3 Sn (1 at 2.71 and 2 at 2.79 Å), 7 Pd at 2.84 to 3.03 Å and 2 In at 3.03 Å [cuboctahedron]", "Pd4": "1 Sn at 2.69 Å, 9 Pd at 2.78 to 3.03 Å and 2 In at 2.81 Å [cuboctahedron]", "In": "12 Pd at 2.72 to 3.03 Å [cuboctahedron]", "Sn": "10 Pd (9 at 2.64 to 2.79 and 1 at 3.23 Å)"}, "shortest_distances_of_other_pairs_Å": {"Sn–Sn": 3.43}, "lowest_mixture_of_other_formulas": [{"formula": "Pd3Sn", "space_group": "Pm-3m", "share_of_atoms": 0.727, "formation_energy_eV_per_atom": -0.5, "structure_is_from": "the Materials Project"}, {"formula": "Pd2In", "space_group": "Pnma", "share_of_atoms": 0.273, "formation_energy_eV_per_atom": -0.566, "structure_is_from": "the Materials Project"}], "energy_above_that_mixture_meV_per_atom": 54}, "notes_on_the_results": {"notes": ["Another structure of this formula, one from Alexandria in space group Immm, lies 28 meV per atom below the crystal. That structure has a formation energy of −0.492 eV per atom and 16.8 Å³ per atom, and is listed with 11 atoms in its primitive cell. On its own mesh of k-points, that structure's gap is zero in r²SCAN.", "No lower state came from starting with parallel spins."]}, "run_times": {"relaxation_and_ground_state": ["The learned potential PET-MAD, first guess at the structure, which DFT may not use (11 atoms): 26 s on 4 vCPUs (Intel Xeon).", "r²SCAN single point, 2 runs (11 atoms): 10 s (200 k-points, light settings) and 25 s (60 k-points, spin-polarised) on 4 vCPUs.", "r²SCAN single point, 3 runs (11 atoms): from 6 s to 12 s (both of those: 200 k-points, spin-polarised, light settings) on 16 vCPUs, summing to 25 s.", "r²SCAN relaxation, 2 runs (11 atoms): 25 s (243 k-points, 6 steps) and 32 s (512 k-points, 4 steps) on 16 vCPUs (Intel Xeon).", "r²SCAN single point with band energies (11 atoms, 240 k-points, bands at 372 k-points): 25 s on 16 vCPUs (Intel Xeon).", "r²SCAN single point with density of states (11 atoms, 135 k-points, 1,080-point k-mesh for the density of states): 20 s on 16 vCPUs (Intel Xeon).", "r²SCAN+SOC single point with density of states (11 atoms, 135 k-points, 1,080-point k-mesh for the density of states): 90 s on 16 vCPUs (Intel Xeon).", "Together these used 62 vCPU-minutes."]}}